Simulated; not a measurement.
{"formula": "ScMgTi2N", "space_group": "P4/mmm", "property": "optical response and colour of a metal", "method": {"name": "r²SCAN", "program": "dft", "known_error": "In our tests on 21 metals, its reflectance near 633 nm missed the measured one by 4 percentage points in the median, but by 19 to 28 in copper, TiN and AuAl₂, and in an earlier test by 38 in VN."}, "notes": ["The spectrum is that of independent particles, without local fields or spin–orbit coupling. The free electrons' damping isn't calculated, but taken as 0.1 eV. The transitions between bands are smeared by 0.1 eV, and their lifetimes, which would smooth peaks and dips, are left out.", "A reflectance is a flat surface's at normal incidence, and the colour is that of its mirror reflection in daylight. They and ε are means over polarisations. The film is free-standing and has that mean ε, and the sunlight is AM1.5G. The sphere is far smaller than the wavelength, and a value for a range is a mean over photon energy. The dip is the lowest clear local minimum from 390 to 750 nm, and its place is only rough.", "These are the figures of the magnetic order that is given, and can change much with that order. The plasma energy and colour can be far off if the moments are false.", "The lowest plasmon is taken as the first energy at which ε₁ rises through zero with an ε₂ under 2, or under 5 if that zero is sharp. The strongest peak of energy loss can lie far higher. Over 8 eV ε₁ often grazes zero, so the plasmon can be many eV wide, and another zero could have counted. Its energy hasn't been tested against measurement."], "caution": "The crystal's structure or ground state is in some doubt; see the notes after the results.", "structure": {"cell": {"a": 4.208, "c": 4.448}, "sites": [["Sc", "1a", 0, 0, 0], ["Mg", "1c", 0.5, 0.5, 0], ["Ti", "2e", 0, 0.5, 0.5], ["N", "1b", 0, 0, 0.5]], "relaxed_in": "r²SCAN", "starting_structure": "a calculated one from the Alexandria database"}, "values": {"unscreened_plasma_energy_of_free_electrons_eV": 2.47, "polarisation_of_plasmon_and_onset": "along c", "lowest_plasmon_eV": 8.97, "interband_onset_eV": null, "reflectance_percent": {"450 nm": 44, "550 nm": 49, "633 nm": 52, "650 nm": 52}, "permittivity_at_633_nm": {"ε1": 2.4, "ε2": 19}, "dip_in_reflectance": {"wavelength_nm": 460, "reflectance_percent": 44}, "interband_ε2": {"0.5 eV": 27, "0.75 eV": 32, "1 eV": 32, "1.25 eV": 24, "1.5 eV": 18, "2 eV": 19, "3 eV": 13, "5 eV": 6.4}, "colour_CIELAB": {"L*": 76, "a*": 1, "b*": 4, "C*": 4}, "sunlight_absorbed_by_an_opaque_piece_percent": 48, "daylight_through_a_10_nm_film_percent": 28, "width_of_hyperbolic_range_eV": null, "absorption_of_a_small_sphere_in_water_um2_per_um3": {"400 to 700 nm": 17, "700 to 1350 nm": 5.9}, "mean_interband_ε2_from_800_to_2500_nm": 27}, "ground_state": {"method": "r²SCAN", "program": "dft", "energy_above_hull_meV_per_atom": 96, "magnetic_order": "antiferromagnetic"}, "notes_on_the_results": {"notes": ["The free electrons' plasma energy is 2.47 eV (2.4 across c and 2.7 along c). The plasmon is given for light polarised along c, where the crystal conducts best. That polarisation's ε₁ first rises through zero at 0.54 eV, but with an ε₂ of 27 that is too damped to count as a plasmon. The lowest zero that is sharp, or has little loss, is the plasmon at 8.97 eV.", "Up to 8 eV, the mean ε₂ of the transitions between bands has a local peak of 9.1 at 5.8 eV. For light polarised along c, the ε₂ of the transitions between bands is already over 1 at 0.3 eV, the lowest energy that is looked at, so no onset is given. A clear window, in which it stays under 1 just above the plasmon, is looked for only where the plasmon lies under 5 eV.", "At 633 nm, by axis, ε is 4.4 + 22i across c and −1.7 + 14i along c. Depending on the polarisation, the reflectance runs from 51 to 53%, a contrast of 3 points by the unrounded values.", "Between 0.5 and 5 eV, a small sphere of it in water absorbs with its most prominent peak at 3.81 eV, where its cross-section for each volume is 61 μm² per μm³ and ε is −1.4 + 5.5i for the polarisation that absorbs most. The sphere's plasmon needs ε₁ near −3.5 and a small ε₂.", "From 1.07 eV to 2.30 eV, ε₁ is negative for one polarisation and positive for another, and that is the widest of several such stretches. But to count as hyperbolic it has to be larger in size than ε₂ in both, and no such range is 0.05 eV wide. Within that stretch it comes nearest at 1.28 eV, where ε is 3.5 + 21i across c and −5.1 + 26i along c.", "The order of its spins splits polarisations that the structure makes alike, so its contrast between polarisations and any hyperbolic range may owe something to that order, and aren't given as values.", "The remaining notes are on the crystal's structure and ground state.", "Only some starts reach its moments, and DFT often gives such a metal moments that the real one lacks, so this one's may not be real."]}, "run_times": {"this_property": ["r²SCAN single point with independent-particle optics (10 atoms, 576 k-points, 288-point k-mesh for the optics, 130 bands, k·p interpolation between the k-points, spin-polarised): 94 s on 16 vCPUs (Intel Xeon)."]}}